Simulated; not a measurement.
{"formula": "La3Pd2Au4", "space_group": "C2/m", "property": "relaxed structure and formation energy", "method": {"name": "r²SCAN", "program": "dft", "known_error": "On alloys and other crystals with few anions or none in our tests, it missed measured formation enthalpies by 0.05 eV per atom and volumes by 1.5% on average. Its competing phases and elements may have used any of our builds. Put on one zero, their energies agreed within 0.13 meV per atom in nine of ten, but about one magnetic run in fifty ended in another state."}, "notes": ["The values with spin–orbit coupling rest on a further run, with no atom moved. All the others leave it out.", "The hull is built from a list of measured and predicted phases of these elements, in the same method. Most of those were relaxed by a learned potential and then loosely by DFT, which in a few left the potential's cell as it was.", "In our tests the cohesive energies of 22 transition metals missed by 0.4 eV per atom on average, and a compound carries its elements' errors in proportion.", "The states at the Fermi level are averaged over about 0.1 eV.", "A label such as La1 counts that element's sites, in the structure's order.", "The formation energy is relative to double hcp La, fcc Pd (ferromagnetic in r²SCAN, unlike the real metal; the moments lower that metal by about 10 meV per Pd atom) and fcc Au."], "values": {"formation_energy_eV_per_atom": -0.867, "energy_above_hull_meV_per_atom": 24, "cohesive_energy_eV_per_atom": 4.61, "band_gap_eV": 0.0, "states_at_fermi_level_per_eV_per_atom": 0.63, "unenhanced_sommerfeld_coefficient_mJ_per_K2_per_mol_of_atoms": 1.48, "density_g_per_cm3": 10.98, "volume_Å3_per_atom": 23.81, "magnetic_order": "none", "formation_energy_with_spin_orbit_eV_per_atom": -0.875, "band_gap_with_spin_orbit_eV": 0.0, "states_at_fermi_level_with_spin_orbit_per_eV_per_atom": 0.62, "dimensions_of_bonding": 3, "is_polar": false, "nearest_neighbours_Å": {"Pd–Au": 2.69, "La–Pd": 3.12}, "neighbours": {"La1": "4 Pd at 3.15 Å, 8 Au (4 at 3.25, 2 at 3.36 and 2 at 3.52 Å) and 2 La at 3.75 Å", "La2": "4 Pd (2 at 3.12, 1 at 3.33 and 1 at 3.75 Å), 8 Au at 3.21 to 3.74 Å and 2 La at 3.75 and 3.85 Å", "Pd": "3 Au (1 at 2.69 and 2 at 2.72 Å) and 6 La (5 at 3.12 to 3.33 and 1 at 3.75 Å)", "Au1": "2 Pd at 2.72 Å, 2 Au at 2.79 and 3.47 Å and 6 La at 3.22 to 3.46 Å", "Au2": "1 Pd at 2.69 Å, 3 Au (2 at 2.75 and 1 at 3.47 Å) and 6 La at 3.21 to 3.74 Å"}, "lowest_mixture_of_other_formulas": [{"formula": "LaPdAu", "space_group": "P-62m", "share_of_atoms": 0.667, "formation_energy_eV_per_atom": -0.896, "structure_is_by_analogy": true}, {"formula": "LaAu2", "space_group": "Imma", "share_of_atoms": 0.333, "formation_energy_eV_per_atom": -0.883, "structure_is_from": "the Materials Project"}], "energy_above_that_mixture_meV_per_atom": 24}, "structure": {"cell": {"a": 11.596, "b": 4.376, "c": 9.379, "beta": 115.75}, "sites": [["La", "2a", 0, 0, 0], ["La", "4i", 0.3226, 0, 0.3496], ["Pd", "4i", 0.3888, 0, 0.7327], ["Au", "4i", 0.0337, 0, 0.374], ["Au", "4i", 0.2745, 0, 0.9288]], "relaxed_in": "r²SCAN", "before_relaxation": {"source": "a calculated one from the Alexandria database", "space_group": "C2/m", "cell": {"a": 11.473, "b": 4.395, "c": 9.575, "beta": 116.44}, "sites": [["La", "2a", 0, 0, 0], ["La", "4i", 0.32, 0, 0.3583], ["Pd", "4i", 0.3938, 0, 0.7378], ["Au", "4i", 0.0266, 0, 0.3688], ["Au", "4i", 0.2638, 0, 0.9178]]}}, "notes_on_the_results": {"notes": ["DFT reaches this structure both by itself and after a learned potential has taken the relaxation's first steps. No distortion of lower symmetry was looked for, except any that an order of spins or orbitals brings, so the crystal may be unstable against one.", "Another structure of this formula, one from Alexandria in space group C2/m too, with much the same sites, lies 6 meV per atom above the crystal.", "No lower state came from starting with parallel or opposed spins."]}, "run_times": {"relaxation_and_ground_state": ["The learned potential PET-MAD, first guess at the structure, which DFT may not use (9 atoms): 13 s on 4 vCPUs (Intel Xeon).", "r²SCAN single point, 6 runs (9 atoms): from 17 s to 20 s (both of those: 180 k-points, light settings) on 4 vCPUs (AMD EPYC), summing to 1.9 min.", "r²SCAN single point, 10 runs: from 9 s (9 atoms, 480 k-points) to 32 s (18 atoms, 96 k-points, spin-polarised, light settings) on 16 vCPUs (AMD EPYC), summing to 2.8 min.", "r²SCAN relaxation, 3 runs (9 atoms): from 9 s (72 k-points, 4 steps) to 27 s (192 k-points, 9 steps) on 16 vCPUs (AMD EPYC), summing to 58 s.", "r²SCAN single point with band energies (9 atoms, 240 k-points, bands at 315 k-points): 21 s on 16 vCPUs (AMD EPYC).", "r²SCAN single point with density of states (9 atoms, 108 k-points, 864-point k-mesh for the density of states): 17 s on 16 vCPUs (AMD EPYC).", "r²SCAN+SOC single point with density of states (9 atoms, 108 k-points, 864-point k-mesh for the density of states): 52 s on 16 vCPUs (AMD EPYC).", "Together these used 92 vCPU-minutes."]}}